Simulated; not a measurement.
{"formula": "FeZnAl2", "space_group": "P4/mmm", "property": "magnetocrystalline anisotropy and orbital moments", "method": {"name": "r²SCAN with spin–orbit coupling, in the projected form, by second variation, summed by tetrahedra", "program": "dft", "known_error": "On 20 ferromagnetic metals in our tests, given their measured structures and orders, it had the measured easy direction for 16 and the anisotropy constant within a factor of two for 10, but another order can reverse its sign. r²SCAN has no unique form for spins that can tilt. On 60 random magnets with small cells, in the DFT code but with smearing, older PAW data and coarser k-meshes, the spin–orbit part in its multicollinear form, which we trust less, differed from the projected form's by a median of 21%, and had the other sign for 6. In the projected form, second variation came within 10% of self-consistent runs for 56 of the 58 of those that had both."}, "notes": ["In the calculated order, spins are opposed in all of the Fe–Fe pairs at 3.00 Å and in none at 4.24 Å. The real crystal's pattern can be another.", "The anisotropy is for 0 K, and includes the dipolar energy. We haven't tested the orbital moments against measurements.", "The remaining notes are on the crystal's structure and ground state.", "r²SCAN puts the magnetic metals Cr, Fe and Co too low in energy beside many of their compounds, so one that has been made can seem unstable, most of all where that element is among its competing phases.", "r²SCAN can give a metal moments that are too large, or that the real one lacks, and can choose the wrong order."], "values": {"anisotropy_constant_MJ_per_m3": 0.077, "anisotropy_energy_meV_per_magnetic_atom": 0.025, "easy_axis": "c", "direction_is_clear_of_the_k_point_error": true, "orbital_moments_μB": {"spins along c": {"Fe": 0.03}, "spins along a": {"Fe": 0.034}}}, "structure": {"cell": {"a": 2.999, "c": 5.867}, "sites": [["Fe", "1a", 0, 0, 0], ["Zn", "1b", 0, 0, 0.5], ["Al", "2h", 0.5, 0.5, 0.2256]], "relaxed_in": "r²SCAN", "starting_structure": "a calculated one from the Alexandria database"}, "ground_state": {"method": "r²SCAN", "program": "dft", "energy_above_hull_meV_per_atom": 72, "magnetic_order": "antiferromagnetic"}, "notes_on_the_results": {"notes": ["Spin–orbit coupling is added to the collinear state by second variation. In r²SCAN the spin moments within atomic spheres are Fe ±1.35 μB.", "The easy axis is c. Spins at right angles to it, along a, cost 0.0253 meV per magnetic atom more, so K = 0.077 MJ/m³, to within about 0.007 from the k-points and how they are summed.", "In meV per magnetic atom, the energy along a less that along c is made of +0.0177 from spin–orbit coupling in second variation with smearing, +0.0013 from removing the smearing and +0.0063 from the dipolar fields between the atoms (without a sample's shape). Half the change in each element's spin–orbit energy is Fe +0.0189, Zn −0.0012, Al −0.0003. That splits what two elements cause together equally between them, and would add up to the first part if second order were exact.", "Orbital moments are means over a site's atoms, projected on orthogonalised (Löwdin) atomic orbitals, in second variation, and positive where parallel to the atom's spin.", "The dipolar part is summed over the spin density of the run without spin–orbit coupling. It leaves out each atom's field on itself, taking an atom to be all the points that lie nearest to it. With touching spheres as the atoms, it would be +0.0057 meV per magnetic atom, in place of +0.0063.", "In its projected form, r²SCAN sees the spin density only along the direction that is being tested, so a tilt of the spins away from that direction has no exchange field.", "The finest k-mesh has 4,536 points. The directions' energies are summed on it by tetrahedra, which have no smearing but converge more slowly with the k-mesh. The density, the spin and orbital moments and the elements' shares have a Gaussian smearing of 0.1 eV. The PAW data and the cutoff, of 561 eV, are the defaults of the DFT code."]}, "run_times": {"this_property": ["r²SCAN single point (8 atoms, 567 k-points, spin-polarised): 15 s on 4 vCPUs (Intel Xeon).", "NumPy and SciPy, dipolar sum over the spin density: 3 s on 4 vCPUs (Intel Xeon).", "r²SCAN single point with force-theorem magnetic anisotropy, continued from the converged state (8 atoms, 567 k-points, 4,536-point k-mesh for the non-self-consistent bands, spin-polarised): 1.7 min on 4 vCPUs (Intel Xeon).", "Together these used 8.1 vCPU-minutes."]}}